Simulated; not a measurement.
{"formula": "ScSb3Te6", "space_group": "R-3m", "property": "barrier to an ion's migration", "of": {"ion": "Te", "charge": -2, "mechanism": "vacancy", "path": "the easiest"}, "method": {"name": "r²SCAN+rVV10 in a supercell, on paths from nudged elastic bands in the learned potential PET-MAD", "program": "The DFT code, with UPET 0.3.1 and ASE 3.30 for the paths", "known_error": "For doubly charged ions in crystals without moments we have compared only four barriers with measurements, which plain r²SCAN missed by 0.1 to 0.3 eV, three of them too low."}, "notes": ["The barrier is the least energy, above the lowest form of one isolated vacancy, at which the hops that were found join into an endless path. The energy to make the vacancy, its binding to other defects, and zero-point motion are left out.", "The potential's own figures come from structures that the learned potential PET-MAD relaxed and DFT didn't. The potential was trained on r²SCAN, and has no notion of charge.", "An element's sites are numbered in the order in which the structure lists them.", "The search follows a limited number of forms and hops, and can miss a lower path.", "Fixed settings of the search for hops, unless a run says otherwise: BFGS relaxes the defect's forms to 0.015 eV/Å or for 150 steps, whichever comes first. Each hop is first relaxed halfway along, in up to 5 of the roomiest ways past the atoms in between. Only hops that may bear on a barrier, and a few more, get a band, by one of those ways. Another way gets one only if its middle lies below that band's top, so a lower way can be missed. A band starts with 5 to 9 images between its ends, and has springs of 1 eV/Å² and the improved tangent. FIRE moves it to 0.3 eV/Å or for 25 steps, and then, with its top image climbing and looser limits for the others, to 0.04 eV/Å or for 80 steps. A band that passes a resting place is split there. A top image that hasn't settled is then moved on its own, by BFGS. A hop is given up if its ends relax to other places, if over 0.12 eV/Å is left on its top image, or if an atom jumps over 2.2 Å between images. In a larger cell BFGS relaxes each form and saddle to 0.01 eV/Å or for 110 steps, with a saddle kept from moving along its band. Any band still running 120 minutes into the search is stopped, and so is any relaxation at 180 minutes.", "Fixed settings of DFT's correction of a hop: it takes up to 10 quasi-Newton steps, which start from the potential's force constants and move no atom over 0.2 Å. They end once the next is predicted to change the energy by under 0.02 eV, or 0.06 after the last that is allowed, and that change is added. A saddle whose first forces reach 0.15 eV/Å (rms) is also tested by a step off it, if any step is left.", "The values leave out spin–orbit coupling.", "The remaining notes are on the crystal's structure and ground state.", "Without spin–orbit coupling, a narrow gap in r²SCAN+rVV10 of a compound of Sb, Te, Hg or Tl can be too wide as well as too narrow."], "caution": "Some of these results are doubtful; see the notes after them.", "structure": {"cell": {"a": 8.486, "c": 31.159}, "sites": [["Sc", "6c", 0, 0, 0.3897], ["Sb", "18h", 0.166, 0.834, 0.9348], ["Te", "3a", 0, 0, 0], ["Te", "6c", 0, 0, 0.2133], ["Te", "9e", 0.5, 0, 0], ["Te", "18h", 0.1575, 0.8425, 0.5524]], "relaxed_in": "r²SCAN+rVV10", "starting_structure": "an ordered model of a disordered alloy, made by putting other elements into a structure from the Materials Project or the Crystallography Open Database and relaxing it with the learned potential PET-OMat"}, "values": {"barrier_eV": 1.61, "path_crosses_the_crystal": "in the ab plane", "hops_calculated_in_DFT": [{"between": "Te2 and Te4", "length_Å": 4.02, "saddle_above_the_lowest_form_eV": 1.38}, {"between": "Te4 and Te4", "length_Å": 4.01, "direction": "along a", "saddle_above_the_lowest_form_eV": 1.61}, {"between": "Te2 and Te4", "length_Å": 4.25, "saddle_above_the_lowest_form_eV": 1.67}, {"between": "Te4 and Te4", "length_Å": 4.0, "saddle_above_the_lowest_form_eV": 2.14}], "energy_above_the_lowest_form_eV": {"Te2": 0.0, "Te1": 0.12}, "neighbours_of_the_moving_ion": {"at_the_limiting_saddle": "1 Sc at 2.75 Å and 2 Sb at 3.23 Å", "nearest_other_atom_there": "Te at 3.56 Å", "nearest_Sc_there_had_they_not_moved": "2.34 Å", "nearest_Sc_when_it_is_on_its_lattice_site": "1 at 2.93 Å"}, "by_the_learned_potential_alone": {"barrier_without_size_correction_eV": 1.7, "energies_along_the_limiting_hop_without_size_correction_eV": [0.73, 0.93, 1.28, 1.58, 1.7, 1.56, 1.26, 0.92, 0.74], "limiting_hop_bows_by_Å": 0.4}}, "ground_state": {"method": "r²SCAN+rVV10", "program": "dft", "energy_above_hull_meV_per_atom": 8, "magnetic_order": "none"}, "notes_on_the_results": {"notes": ["The supercell has 80 atoms and repeats every 14.3 Å, with the crystal's lattice held. The vacancy is made by removing Te²⁻, against a uniform background charge, so no polaron goes with it.", "As the potential relaxes it in this supercell, without DFT, the vacancy is lowest at Te1. It is 0.08 eV higher at Te2, 0.73 eV higher at Te4 and 1.05 eV higher at Te3.", "The potential's figures are counted from its own lowest form, which it puts 0.08 eV below the one that is lowest in r²SCAN+rVV10.", "The barrier isn't corrected for the strain between the defect and its periodic copies, which is often worth 0.1 eV. The potential's correction, from a cell of 320 atoms (22.2 Å), wasn't applied, since the potential misses r²SCAN+rVV10's energy for a form or saddle here by over 0.2 eV.", "On the potential's vacancy and saddle, r²SCAN+rVV10 found forces of 0.11 eV/Å (rms). Relaxing them in r²SCAN+rVV10 moved atoms by up to 0.19 Å. That took 2 steps for the vacancy and 2 steps for the saddle.", "Of 16 candidate hops, the potential has a finished band for 10. With no correction for the cell's size, it has the limiting hop's top at 1.70 eV. The lowest hops that this calculation left to the potential are one from Te1 to Te4, of 4.40 Å, with its top at 2.30 eV; one from Te4 to Te4, of 4.48 Å along a, at 2.36 eV; one from Te2 to Te1, of 6.16 Å, at 2.48 eV. Those with no finished band include one from Te3 to Te3, of 4.24 Å along a, whose roughly relaxed middle lies at 2.62 eV.", "No barrier is given for all three directions, since DFT didn't settle the saddle in 10 steps from the learned potential's structure.", "To the potential this lattice is squeezed, with a mean pressure of 0.7 GPa, which can shift its own values.", "In the supercell the potential has 1.70 eV for the saddle that limits its own easiest path, and on the same structures, with no atom moved, a second potential, PET-OMat, has 1.33 eV."]}, "run_times": {"this_property": ["The learned potential PET-MAD, relaxations and nudged elastic bands for a vacancy's hops, then single points of the smaller cell in PET-OMat (79 atoms, at least 10 paths, minima and saddles relaxed again with 319 atoms): 30 min on 16 vCPUs (AMD EPYC).", "The learned potential PET-MAD, finite-difference Hessian to precondition DFT's steps, 6 runs (79 atoms): 47 to 62 s each on 4 vCPUs (AMD EPYC), summing to 5.8 min.", "r²SCAN+rVV10 single point, 16 runs (79 atoms, 4 k-points, charged cell): 17 to 39 s each on 16 vCPUs (AMD EPYC), summing to 7.2 min.", "Together these used 10 vCPU-hours."]}}